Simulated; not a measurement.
{"formula": "Bi3HfNbO9", "space_group": "P2_1", "property": "band gap under pressure", "method": {"name": "r²SCAN, from cells of slightly less and more volume with the shape and atoms relaxed, at 0 K", "program": "dft", "known_error": "In our tests of r²SCAN on nine mostly stiff crystals without moments, the gap's dE/d ln V was on average 1.0 eV from the measured one and its dE/dP 7 meV per GPa, though a soft crystal's error per GPa can be many times that."}, "notes": ["The slopes leave out spin–orbit coupling, which can change them.", "The remaining notes are on the crystal's structure and ground state.", "With spin–orbit coupling a gap in r²SCAN is usually too narrow, so it needn't be nearer the real one than the gap without."], "caution": "Some of these results are doubtful; see the notes after them.", "structure": {"cell": {"a": 5.488, "b": 5.557, "c": 13.278, "beta": 101.61}, "sites": [["Bi", "2a", 0.0135, 0, 0.0951], ["Bi", "2a", 0.2584, 0.0148, 0.4967], ["Bi", "2a", 0.4268, 0.9664, 0.8997], ["Hf", "2a", 0.3324, 0.5739, 0.6716], ["Nb", "2a", 0.1615, 0.5738, 0.3249], ["O", "2a", 0.0204, 0.81, 0.6258], ["O", "2a", 0.026, 0.5704, 0.1879], ["O", "2a", 0.0901, 0.2983, 0.6263], ["O", "2a", 0.2282, 0.7738, 0.9984], ["O", "2a", 0.2607, 0.2703, 1.0006], ["O", "2a", 0.3367, 0.6005, 0.8203], ["O", "2a", 0.3361, 0.616, 0.503], ["O", "2a", 0.3509, 0.8874, 0.3324], ["O", "2a", 0.4673, 0.3996, 0.3312]], "relaxed_in": "r²SCAN", "starting_structure": "a guess, made by putting other elements into another crystal's structure, and relaxing or resizing it with learned potentials"}, "values": {"gap_slope_with_pressure_meV_per_GPa": null, "gap_slope_with_log_volume_eV": null, "least_direct_gap_slope_with_log_volume_eV": -1.84, "hydrostatic_bulk_modulus_GPa": 70.0}, "ground_state": {"method": "r²SCAN", "program": "dft", "energy_above_hull_meV_per_atom": 2, "band_gap_eV": 3.37, "band_gap_with_spin_orbit_eV": 2.96, "magnetic_order": "none"}, "notes_on_the_results": {"notes": ["With 2% less and more volume (steps of 0.02 in ln V), and the shape and atoms relaxed, the pressure changes by +1.52 and −1.29 GPa, which is a bulk modulus of 70.0 GPa. Each 1% of volume changes a by 0.26%, b by 0.33% and c by 0.39%, and the angles too.", "The r²SCAN gap changes by +29 meV when squeezed and by −13 meV when stretched. Those make no single slope. The squeezed side alone gives a dE/d ln V of −1.46 eV and the stretched side −0.63, and neither counts as a result.", "The least direct gap changes by +40 meV when squeezed and by −34 meV when stretched, so its dE/d ln V is −1.84 eV and its dE/dP is 26.2 meV per GPa.", "The remaining notes are on the crystal's structure and ground state.", "The ground state's band edges weren't searched for again with spin–orbit coupling, so its gap with that may be too wide.", "Without spin–orbit coupling, a wide gap in r²SCAN of an oxide of Bi is typically within about 10% of the measured edge of absorption."]}, "run_times": {"this_property": ["r²SCAN relaxation in a fixed cell, 7 runs (28 atoms, 112 k-points): from 48 s (4 steps) to 2.2 min (8 steps) on 16 vCPUs (AMD EPYC), summing to 11 min.", "r²SCAN single point with band energies, 3 runs (28 atoms, bands at 41 k-points): from 13 s (30 k-points) to 19 s (24 k-points) on 16 vCPUs (AMD EPYC), summing to 48 s.", "Together these used 3.2 vCPU-hours."]}}